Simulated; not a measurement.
{"formula": "SnAs4Te7", "space_group": "P-3m1", "property": "lattice thermal conductivity", "of": {"temperature_K": 300}, "method": {"name": "harmonic phonons by finite displacements in r²SCAN+rVV10", "program": "Our DFT code for the forces and phonopy 4.13 for the interpolation, with our own scripts for the force constants and sums", "known_error": "In our tests of r²SCAN, 11 of 136 crystals with a measured structure had an imaginary mode, and in 7 crystals whose lowest mode was at 20i to 73i cm⁻¹, VASP's lay within 9 cm⁻¹ of it."}, "notes": ["The values leave out spin–orbit coupling.", "The remaining notes are on the crystal's structure and ground state.", "With spin–orbit coupling a gap in r²SCAN+rVV10 is usually too narrow, so it needn't be nearer the real one than the gap without."], "caution": "Some of these results are doubtful; see the notes after them.", "values": {"conductivity_W_per_m_K": null}, "structure": {"cell": {"a": 4.117, "c": 23.395}, "sites": [["Sn", "1a", 0, 0, 0], ["As", "2d", "1/3", "2/3", 0.1635], ["As", "2d", "1/3", "2/3", 0.4225], ["Te", "1b", 0, 0, 0.5], ["Te", "2c", 0, 0, 0.229], ["Te", "2d", "1/3", "2/3", 0.6445], ["Te", "2d", "1/3", "2/3", 0.9154]], "relaxed_in": "r²SCAN+rVV10", "starting_structure": "a calculated one from the Open Quantum Materials Database"}, "ground_state": {"method": "r²SCAN+rVV10", "program": "our DFT code", "energy_above_hull_meV_per_atom": 27, "magnetic_order": "none"}, "notes_on_the_results": {"notes": ["No conductivity was calculated, since the Boltzmann equation needs every phonon to be real.", "There are imaginary modes at 4 of the 4 wavevectors that were calculated. The lowest calculated mode is 40i cm⁻¹ at Γ. It has 67% of its kinetic energy on As and 30% on Te, and moves the atoms mostly perpendicular to c. As moves furthest. So the crystal would distort at 0 K, unless zero-point motion prevents it. Heat can make such a structure stable, which harmonic phonons can't show.", "The remaining notes are on the crystal's structure and ground state.", "In r²SCAN+rVV10, a gap as narrow as this crystal's is often half the real one, or less."]}, "run_times": {"this_property": ["Our DFT code, r²SCAN+rVV10 single point (12 atoms, 200 k-points): 19 s on 4 vCPUs (AMD EPYC).", "Our DFT code, r²SCAN+rVV10 single point, 47 runs: from 22 s (12 atoms, 200 k-points) to 1.8 min (24 atoms, 100 k-points) on 16 vCPUs, summing to 39 min.", "phonopy, phonon spectrum and thermal properties from given force constants (12 atoms): 2 s on 4 vCPUs (AMD EPYC).", "phonopy, phonon density of states from given force constants (12 atoms): 1 s on 4 vCPUs (AMD EPYC).", "Together these used 10 vCPU-hours."]}}